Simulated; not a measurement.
{"formula": "Y2Ni3Cu", "space_group": "P6_3/mmc", "property": "Bader charges", "method": {"name": "r²SCAN, with Bader's analysis of the density", "program": "our DFT code", "known_error": "In our tests on over 100 crystals, our DFT code's and VASP's mean charges of an element differed by 0.01 e in the median, and by about 0.3 e at most, in perchlorates, where our DFT code's match a calculation with all the electrons."}, "notes": ["A Bader charge is not an oxidation state: in a salt it's usually smaller, and in an alloy it also counts how the atoms share the space.", "Our own script averages the atoms' charges, and gives any maximum of the density on a bond between two like atoms of a non-metal or metalloid to those atoms.", "Electrons between the atoms, as in an electride, count as an atom's unless the density has a maximum there."], "structure": {"cell": {"a": 5.139, "c": 8.124}, "sites": [["Y", "4f", "1/3", "2/3", 0.0606], ["Ni", "6h", 0.8347, 0.6694, 0.25], ["Cu", "2a", 0, 0, 0]], "relaxed_in": "r²SCAN", "starting_structure": "a calculated one from the Alexandria database"}, "values": {"mean_charges_e": {"Y": 1.48, "Ni": -0.78, "Cu": -0.61}, "mean_basin_volumes_Å3": {"Y": 14.8, "Ni": 16.0, "Cu": 15.2}}, "ground_state": {"method": "r²SCAN", "program": "our DFT code", "energy_above_hull_meV_per_atom": 25, "magnetic_order": "none"}, "run_times": {"this_property": ["Our DFT code, r²SCAN single point with Bader charges (12 atoms, 600 k-points): 20 s on 4 vCPUs (AMD EPYC)."]}}